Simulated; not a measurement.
{"series": "A free film of a compound in the phase polar orthorhombic (Pca2₁) with (001) faces, 6 layers of cations thick, at its crystal's own lattice, with 1 × (O replaced by NH) on each face of the cell", "what_changes": "the compound", "about": "These values are gathered from the members' own records, and the series may have further members that aren't given here. A pair of members is compared in the methods that have both. The methods disagree on it if two put it in opposite orders, each by more than any stated margin, and it's otherwise too close to tell if one is within that margin. Signs are counted likewise. A percentage is null where the mean size is within the margin. Agreement between methods doesn't show that they're right.", "quantities": [{"quantity": "the film's energy over the compound's usual crystal, against free NH3 and H2O at 0 K, in meV per cation", "methods_and_checks": ["Single points, in VASP unless another code is named, on r²SCAN+rVV10 structures that the learned potential PET-MAD searched, at 0 K with static nuclei. One-shot HSE06 is HSE06's energy and levels on r²SCAN+rVV10's orbitals, without self-consistency. It hasn't been checked against measurements. A search with twice the effort, from another seed, found a lower form, by over 0.02 J/m², in 3 of 34 films with an ending or moved ions that keep their phase. The largest gain was 0.09 J/m², or 8% of their mean surface energy. The records give the forms so found, but a film with no such start may have missed as much."], "members": [{"member": "HfO2", "note": "It has left its phase, as it was cut, and its middle fits the monoclinic (P2₁/c) crystal.", "r²SCAN+rVV10": 736.5, "r²SCAN": 671.9, "PBEsol": 636.2, "LDA": 706.2, "one-shot HSE06": 619.0, "HSE06": 617.3}, {"member": "ZrO2", "note": "It has left its phase, as it was cut, and its middle fits the monoclinic (P2₁/c) crystal.", "r²SCAN+rVV10": 702.8, "r²SCAN": 641.7, "PBEsol": 616.3, "LDA": 689.8, "one-shot HSE06": 600.7, "HSE06": 601.6}, {"member": "Hf0.5Zr0.5O2", "note": "It has left its phase, as it was cut, and its middle fits the monoclinic (P2₁/c) crystal.", "r²SCAN+rVV10": 717.6, "r²SCAN": 654.8, "PBEsol": 625.6, "LDA": 699.2, "one-shot HSE06": 610.4, "HSE06": 610.1}], "agreement": {"margin": 3.0, "all methods": {"on_each_member's_sign": {"agree": 3, "disagree": 0}, "on_each_pair's_order": {"agree": 3, "disagree": 0}}, "r²SCAN against r²SCAN+rVV10": {"on_each_member's_sign": {"agree": 3, "disagree": 0}, "on_each_pair's_order": {"agree": 3, "disagree": 0}, "mean_difference": -62.8, "mean_absolute_difference_as_percent_of_the_mean_size": 8.7, "mean_absolute_difference_in_changes_between_members_as_percent_of_their_mean_size": 10.4}, "PBEsol against r²SCAN+rVV10": {"on_each_member's_sign": {"agree": 3, "disagree": 0}, "on_each_pair's_order": {"agree": 3, "disagree": 0}, "mean_difference": -92.9, "mean_absolute_difference_as_percent_of_the_mean_size": 12.9, "mean_absolute_difference_in_changes_between_members_as_percent_of_their_mean_size": 40.9}, "LDA against r²SCAN+rVV10": {"on_each_member's_sign": {"agree": 3, "disagree": 0}, "on_each_pair's_order": {"agree": 3, "disagree": 0}, "mean_difference": -20.6, "mean_absolute_difference_as_percent_of_the_mean_size": 2.9, "mean_absolute_difference_in_changes_between_members_as_percent_of_their_mean_size": 51.3}, "one-shot HSE06 against r²SCAN+rVV10": {"on_each_member's_sign": {"agree": 3, "disagree": 0}, "on_each_pair's_order": {"agree": 3, "disagree": 0}, "mean_difference": -109.0, "mean_absolute_difference_as_percent_of_the_mean_size": 15.2, "mean_absolute_difference_in_changes_between_members_as_percent_of_their_mean_size": 45.7}, "HSE06 against r²SCAN+rVV10": {"on_each_member's_sign": {"agree": 3, "disagree": 0}, "on_each_pair's_order": {"agree": 3, "disagree": 0}, "mean_difference": -109.0, "mean_absolute_difference_as_percent_of_the_mean_size": 15.2, "mean_absolute_difference_in_changes_between_members_as_percent_of_their_mean_size": 53.4}}}, {"quantity": "the film's gap, in eV", "methods_and_checks": ["Single points, in VASP unless another code is named, on r²SCAN+rVV10 structures that the learned potential PET-MAD searched, at 0 K with static nuclei. One-shot HSE06 is HSE06's energy and levels on r²SCAN+rVV10's orbitals, without self-consistency. The crystals' ionisation energies in HSE06, one-shot or self-consistent, against 9 from photoemission on oxides and GaN: 7% off on average (our mark is 10%), and 3 are too large in size; the changes between them are 71% off (mark 50%), and 24 of 27 go the right way. This missed our marks. A search with twice the effort, from another seed, found a lower form, by over 0.02 J/m², in 3 of 34 films with an ending or moved ions that keep their phase. The largest gain was 0.09 J/m², or 8% of their mean surface energy. The records give the forms so found, but a film with no such start may have missed as much. With hydrogen on the faces, the levels depend on which of several nearly tied arrangements is lowest. In 33 of our first 94 watered films with several forms, those within 0.1 eV of each other differed by over 0.5 eV in the vacuum's step, and by up to 1.9 eV, or 30% of an ionisation energy. One-shot gaps are wider than self-consistent ones by 10% in TiO2, 32% in CeO2, and within 5% of them in our other compounds that had both."], "members": [{"member": "HfO2", "note": "It has left its phase, as it was cut, and its middle fits the monoclinic (P2₁/c) crystal.", "r²SCAN+rVV10": 3.36, "one-shot HSE06": 4.34, "HSE06": 4.24}, {"member": "ZrO2", "note": "It has left its phase, as it was cut, and its middle fits the monoclinic (P2₁/c) crystal.", "r²SCAN+rVV10": 3.09, "one-shot HSE06": 4.08, "HSE06": 3.99}, {"member": "Hf0.5Zr0.5O2", "note": "It has left its phase, as it was cut, and its middle fits the monoclinic (P2₁/c) crystal.", "r²SCAN+rVV10": 3.24, "one-shot HSE06": 4.21, "HSE06": 4.12}], "agreement": {"margin": 0.05, "all methods": {"on_each_member's_sign": {"agree": 3, "disagree": 0}, "on_each_pair's_order": {"agree": 3, "disagree": 0}}, "one-shot HSE06 against r²SCAN+rVV10": {"on_each_member's_sign": {"agree": 3, "disagree": 0}, "on_each_pair's_order": {"agree": 3, "disagree": 0}, "mean_difference": 0.98, "mean_absolute_difference_as_percent_of_the_mean_size": 30.3, "mean_absolute_difference_in_changes_between_members_as_percent_of_their_mean_size": 7.4}, "HSE06 against r²SCAN+rVV10": {"on_each_member's_sign": {"agree": 3, "disagree": 0}, "on_each_pair's_order": {"agree": 3, "disagree": 0}, "mean_difference": 0.887, "mean_absolute_difference_as_percent_of_the_mean_size": 27.5, "mean_absolute_difference_in_changes_between_members_as_percent_of_their_mean_size": 7.4}}}, {"quantity": "the vacuum's level beside the polarisation's negative face, over that beside its positive one, in eV", "methods_and_checks": ["Single points, in VASP unless another code is named, on r²SCAN+rVV10 structures that the learned potential PET-MAD searched, at 0 K with static nuclei. One-shot HSE06 is HSE06's energy and levels on r²SCAN+rVV10's orbitals, without self-consistency. It hasn't been checked against measurements. A search with twice the effort, from another seed, found a lower form, by over 0.02 J/m², in 3 of 34 films with an ending or moved ions that keep their phase. The largest gain was 0.09 J/m², or 8% of their mean surface energy. The records give the forms so found, but a film with no such start may have missed as much. With hydrogen on the faces, the levels depend on which of several nearly tied arrangements is lowest. In 33 of our first 94 watered films with several forms, those within 0.1 eV of each other differed by over 0.5 eV in the vacuum's step, and by up to 1.9 eV, or 30% of an ionisation energy."], "members": [{"member": "HfO2", "note": "It has left its phase, as it was cut, and its middle fits the monoclinic (P2₁/c) crystal.", "r²SCAN+rVV10": 0.0, "r²SCAN": 0.0, "PBEsol": 0.0, "LDA": 0.0}, {"member": "ZrO2", "note": "It has left its phase, as it was cut, and its middle fits the monoclinic (P2₁/c) crystal.", "r²SCAN+rVV10": 0.0, "r²SCAN": 0.0, "PBEsol": 0.0, "LDA": 0.0}, {"member": "Hf0.5Zr0.5O2", "note": "It has left its phase, as it was cut, and its middle fits the monoclinic (P2₁/c) crystal.", "r²SCAN+rVV10": -0.32, "r²SCAN": -0.32, "PBEsol": -0.3, "LDA": -0.31}], "agreement": {"margin": 0.05, "all methods": {"on_each_member's_sign": {"agree": 1, "disagree": 0, "too_close_to_tell": 2}, "on_each_pair's_order": {"agree": 2, "disagree": 0, "too_close_to_tell": 1}}, "r²SCAN against r²SCAN+rVV10": {"on_each_member's_sign": {"agree": 1, "disagree": 0, "too_close_to_tell": 2}, "on_each_pair's_order": {"agree": 2, "disagree": 0, "too_close_to_tell": 1}, "mean_difference": 0.0, "mean_absolute_difference_as_percent_of_the_mean_size": 0.0, "mean_absolute_difference_in_changes_between_members_as_percent_of_their_mean_size": 0.0}, "PBEsol against r²SCAN+rVV10": {"on_each_member's_sign": {"agree": 1, "disagree": 0, "too_close_to_tell": 2}, "on_each_pair's_order": {"agree": 2, "disagree": 0, "too_close_to_tell": 1}, "mean_difference": 0.00667, "mean_absolute_difference_as_percent_of_the_mean_size": 6.3, "mean_absolute_difference_in_changes_between_members_as_percent_of_their_mean_size": 6.3}, "LDA against r²SCAN+rVV10": {"on_each_member's_sign": {"agree": 1, "disagree": 0, "too_close_to_tell": 2}, "on_each_pair's_order": {"agree": 2, "disagree": 0, "too_close_to_tell": 1}, "mean_difference": 0.00333, "mean_absolute_difference_as_percent_of_the_mean_size": 3.1, "mean_absolute_difference_in_changes_between_members_as_percent_of_their_mean_size": 3.1}}}]}